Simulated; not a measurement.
{"formula": "La4BiSb2As", "space_group": "P2/m", "property": "relaxed structure and formation energy", "method": {"name": "r²SCAN+rVV10", "program": "dft"}, "notes": ["A learned potential took the relaxation's first steps, and DFT finished it. No distortion of lower symmetry was looked for, except any that an order of spins or orbitals brings, so the crystal may be unstable against one.", "The values with spin–orbit coupling rest on a further run, with no atom moved. All the others leave it out.", "The hull is built from a list of measured and predicted phases of these elements, in the same method. Most of those were relaxed by a learned potential and then loosely by DFT, which in a few left the potential's cell as it was.", "Without spin–orbit coupling, which lowers free atoms of Tl, Pb, Bi and Po, the cohesive energy is too high.", "The states at the Fermi level are averaged over about 0.1 eV.", "A label such as La1 counts that element's sites, in the structure's order.", "Our list of phases has no other structure of this formula, so none was compared."], "values": {"formation_energy_eV_per_atom": -1.518, "energy_above_hull_meV_per_atom": 26, "cohesive_energy_eV_per_atom": 5.03, "band_gap_eV": 0.0, "states_at_fermi_level_per_eV_per_atom": 0.06, "unenhanced_sommerfeld_coefficient_mJ_per_K2_per_mol_of_atoms": 0.15, "density_g_per_cm3": 6.64, "volume_Å3_per_atom": 33.83, "magnetic_order": "none", "formation_energy_with_spin_orbit_eV_per_atom": -1.522, "band_gap_with_spin_orbit_eV": 0.0, "states_at_fermi_level_with_spin_orbit_per_eV_per_atom": 0.09, "dimensions_of_bonding": 3, "is_polar": false, "nearest_neighbours_Å": {"La–As": 3.17, "La–Sb": 3.22, "La–Bi": 3.25}, "neighbours": {"La1": "2 As at 3.17 Å, 3 Sb (1 at 3.22 and 2 at 3.30 Å) and 1 Bi at 3.25 Å", "La2": "1 As at 3.17 Å, 3 Sb (2 at 3.22 and 1 at 3.30 Å) and 2 Bi at 3.25 Å", "Bi": "6 La at 3.25 Å [octahedron]", "Sb1": "6 La at 3.30 Å [octahedron]", "Sb2": "6 La at 3.22 Å [octahedron]", "As": "6 La at 3.17 Å [AsLa₆ octahedron]"}, "lowest_mixture_of_other_formulas": [{"formula": "LaSb", "space_group": "Fm-3m", "share_of_atoms": 0.5, "formation_energy_eV_per_atom": -1.52, "structure_is_from": "the Materials Project"}, {"formula": "LaAs", "space_group": "Fm-3m", "share_of_atoms": 0.25, "formation_energy_eV_per_atom": -1.834, "structure_is_from": "the Materials Project"}, {"formula": "LaBi", "space_group": "Fm-3m", "share_of_atoms": 0.25, "formation_energy_eV_per_atom": -1.305, "structure_is_from": "the Materials Project"}], "energy_above_that_mixture_meV_per_atom": 26}, "structure": {"cell": {"a": 7.92, "b": 4.569, "c": 7.931, "beta": 109.42}, "sites": [["La", "2m", 0.2415, 0, 0.739], ["La", "2n", 0.2475, 0.5, 0.2579], ["Bi", "1a", 0, 0, 0], ["Sb", "1e", 0.5, 0.5, 0], ["Sb", "1g", 0.5, 0, 0.5], ["As", "1f", 0, 0.5, 0.5]], "relaxed_in": "r²SCAN+rVV10", "before_relaxation": {"source": "a calculated one from the Alexandria database", "space_group": "P2/m", "cell": {"a": 7.936, "b": 4.581, "c": 7.951, "beta": 109.4}, "sites": [["La", "2m", 0.2415, 0, 0.7385], ["La", "2n", 0.2477, 0.5, 0.2587], ["Bi", "1a", 0, 0, 0], ["Sb", "1e", 0.5, 0.5, 0], ["Sb", "1g", 0.5, 0, 0.5], ["As", "1f", 0, 0.5, 0.5]]}}, "notes_on_the_results": {"notes": ["The formation energy is relative to double hcp La, rhombohedral Bi, rhombohedral Sb and grey As.", "No lower state came from starting with parallel spins.", "It has no gap, as the valence and conduction bands overlap, by at least 0.22 eV.", "With spin–orbit coupling it has no gap, as the valence and conduction bands overlap by at least 0.45 eV. Without it there is none, as they overlap by at least 0.22 eV. The two overlaps come from different k-points, so a change in them needn't all be the coupling's."], "on_the_method": {"known_error": "On compounds with a large volume per atom in our tests, it missed measured formation enthalpies by 0.06 eV per atom and volumes by 1.7% on average. Its competing phases and elements may have used any of our builds. Put on one zero, their energies agreed within 0.13 meV per atom in nine of ten, but about one magnetic run in fifty ended in another state."}}, "run_times": {"relaxation_and_ground_state": ["The learned potential PET-MAD, first guess at the structure, which DFT may not use (8 atoms): 19 s on 4 vCPUs (AMD EPYC).", "r²SCAN+rVV10 single point, 2 runs (8 atoms): 14 s (32 k-points, spin-polarised) and 14 s (120 k-points, light settings) on 4 vCPUs (AMD EPYC).", "r²SCAN+rVV10 single point, 3 runs (8 atoms): from 7 s (120 k-points, spin-polarised, light settings) to 14 s (336 k-points) on 16 vCPUs (AMD EPYC), summing to 30 s.", "r²SCAN+rVV10 relaxation (8 atoms, 128 k-points, 4 steps): 14 s on 16 vCPUs (AMD EPYC).", "r²SCAN+rVV10 single point with band energies, 2 runs (8 atoms, 168 k-points): 8 s (bands at 10 k-points) and 15 s (bands at 252 k-points) on 16 vCPUs (AMD EPYC).", "r²SCAN+rVV10 single point with density of states (8 atoms, 80 k-points, 640-point k-mesh for the density of states): 21 s on 16 vCPUs (AMD EPYC).", "r²SCAN+rVV10+SOC single point with density of states (8 atoms, 80 k-points, 640-point k-mesh for the density of states): 50 s on 16 vCPUs (AMD EPYC).", "r²SCAN+rVV10+SOC single point with band energies (8 atoms, 80 k-points, bands at 14 k-points): 17 s on 16 vCPUs (AMD EPYC).", "Together these used 44 vCPU-minutes."]}}